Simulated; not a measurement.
{"formula": "C8H4KNO2", "space_group": "P2_1/c", "property": "band gap under pressure", "method": {"name": "r²SCAN+rVV10, from cells of slightly less and more volume with the shape and atoms relaxed, at 0 K", "program": "dft", "known_error": "In our tests of r²SCAN on nine mostly stiff crystals without moments, the gap's dE/d ln V was on average 1.0 eV from the measured one and its dE/dP 7 meV per GPa, though a soft crystal's error per GPa can be many times that."}, "notes": ["Its molecules, chains or layers are only weakly bound to one another, so the modulus, and any slope per GPa, is rough.", "The remaining notes are on the crystal's structure and ground state.", "The gap in r²SCAN+rVV10 is typically 20 to 30% too narrow, by our tests."], "structure": {"cell": {"a": 3.732, "b": 26.897, "c": 7.407, "beta": 106.25}, "sites": [["K", "4e", 0.2475, 0.03, 0.2421], ["C", "4e", 0.0819, 0.0723, 0.6488], ["C", "4e", 0.1265, 0.1555, 0.4707], ["C", "4e", 0.2139, 0.1235, 0.6224], ["C", "4e", 0.2923, 0.2026, 0.4987], ["C", "4e", 0.3759, 0.6831, 0.6771], ["C", "4e", 0.4582, 0.1368, 0.7942], ["C", "4e", 0.4786, 0.0927, 0.9203], ["C", "4e", 0.465, 0.7162, 0.8287], ["O", "4e", 0.1516, 0.5487, 0.9725], ["O", "4e", 0.3297, 0.5906, 0.4141], ["N", "4e", 0.2514, 0.0555, 0.8266], ["H", "4e", 0.0635, 0.6447, 0.1632], ["H", "4e", 0.2334, 0.2293, 0.3846], ["H", "4e", 0.1826, 0.6932, 0.5432], ["H", "4e", 0.3429, 0.753, 0.8127]], "relaxed_in": "r²SCAN+rVV10", "starting_structure": "a measured one from the Crystallography Open Database"}, "values": {"gap_slope_with_pressure_meV_per_GPa": -78.9, "gap_slope_with_log_volume_eV": 1.19, "least_direct_gap_slope_with_log_volume_eV": 1.19, "hydrostatic_bulk_modulus_GPa": 15.0}, "ground_state": {"method": "r²SCAN+rVV10", "program": "dft", "energy_above_hull_meV_per_atom": 187, "band_gap_eV": 3.01, "magnetic_order": "none"}, "notes_on_the_results": {"notes": ["With 2% less and more volume (steps of 0.02 in ln V), and the shape and atoms relaxed, the pressure changes by +0.33 and −0.28 GPa, which is a bulk modulus of 15.0 GPa. Each 1% of volume changes a by 0.44%, b by 0.37% and c by 0.23%, and the angles too.", "The r²SCAN+rVV10 gap changes by −24 meV when squeezed and by +23 meV when stretched, so dE/d ln V is 1.19 eV and dE/dP is −78.9 meV per GPa.", "The gap stays direct, so the least direct gap has nearly the same slope.", "The remaining notes are on the crystal's structure and ground state.", "Its volume ends 5% smaller than in the measured structure from which it began. The calculation leaves out thermal and zero-point expansion."]}, "run_times": {"this_property": ["r²SCAN+rVV10 relaxation in a fixed cell, 7 runs (64 atoms, 60 k-points): from 36 s (1 step) to 1.8 min (6 steps) on 16 vCPUs, summing to 9.0 min.", "r²SCAN+rVV10 single point with band energies, 3 runs (64 atoms, 18 k-points, bands at 39 k-points): 16 to 21 s each on 16 vCPUs, summing to 53 s.", "Together these used 2.6 vCPU-hours."]}}